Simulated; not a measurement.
{"formula": "MnPd6Cu2", "space_group": "C2/m", "property": "magnetic ground state among collinear orders", "method": {"name": "r²SCAN", "program": "dft", "known_error": "On metals of V to Ni other than oxides and halides in our tests, it told rightly whether a magnet has a net moment or is an antiferromagnet in 82 of 96, made strong magnets' net moments 14% too large on average, and gave moments to 13 of 22 that have no magnetic order. Its competing phases and elements may have used any of our builds. Put on one zero, their energies agreed within 0.13 meV per atom in nine of ten, but about one magnetic run in fifty ended in another state."}, "notes": ["The moments are spins alone, and a site's is that within a sphere whose radius is about 0.4 of its atom's shortest bond.", "A label such as Pd2 counts that element's sites, in the structure's order.", "Plain r²SCAN's moments in the antiferromagnetic metals that we tested were about right where the measured ones are large, but 1 to 2 μB too high where those are about 2 μB or less. Plain r²SCAN also gives moments, small or large, to many metals that have no magnetic order."], "caution": "Some of these results are doubtful; see the notes after them.", "values": {"magnetic_order": "antiferromagnetic", "kind_of_order_is_decided_in_this_method": true, "net_moment_μB_per_formula_unit": 0.0, "site_moments_μB": {"Mn": [4.1, -4.1], "Pd2": [0.04, -0.04]}, "list_of_orders": [{"order": "the ground state's order (spins opposed in all of the Mn–Mn pairs at 4.55 Å, none at 4.75 Å and all at 7.16 Å)", "energy_meV_per_magnetic_atom": -22}, {"order": "spins opposed in all of the Mn–Mn pairs at 4.55 Å, all at 4.75 Å and half at 7.16 Å", "energy_meV_per_magnetic_atom": -18.1}, {"order": "spins opposed in none of the Mn–Mn pairs at 4.55 Å, all at 4.75 Å and half at 7.16 Å", "energy_meV_per_magnetic_atom": -18.0}, {"order": "spins opposed in all of the Mn–Mn pairs at 4.55 Å, none at 4.75 Å and none at 7.16 Å", "energy_meV_per_magnetic_atom": -17.0}, {"order": "parallel spins", "energy_meV_per_magnetic_atom": 0}]}, "structure": {"cell": {"a": 4.738, "b": 13.529, "c": 4.557, "beta": 117.53}, "sites": [["Mn", "2a", 0, 0, 0], ["Pd", "4i", 0.3184, 0, 0.6601], ["Pd", "8j", 0.1721, 0.3339, 0.8299], ["Cu", "4h", 0, 0.1667, 0.5]], "relaxed_in": "r²SCAN", "starting_structure": "a calculated one from the Alexandria database"}, "ground_state": {"method": "r²SCAN", "program": "dft", "energy_above_hull_meV_per_atom": 87}, "notes_on_the_results": {"notes": ["By their coarse meshes of k-points, the list's energies can be several meV off.", "Another structure of this formula, one from Alexandria in space group C2/m too but with its atoms arranged differently, lies 62 meV per atom below the crystal.", "Spins are opposed in all of the Mn–Mn pairs at 4.56 Å and in none at 4.74 Å.", "This is the lowest state found from six collinear starts. The list's distances and energies, per Mn, are from rougher runs with fewer k-points, on the structure relaxed from parallel spins. With the two compared states relaxed and with the full k-points, this state lies 24 meV per Mn below parallel spins. The list leaves out further states, from +0.8 up."]}}